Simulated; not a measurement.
{"formula": "Ni3Pt2Au", "space_group": "P4/mmm", "property": "optical response and colour of a metal", "method": {"name": "r²SCAN", "program": "dft", "known_error": "In our tests on 21 metals, its reflectance near 633 nm missed the measured one by 4 percentage points in the median, but by 19 to 28 in copper, TiN and AuAl₂, and in an earlier test by 38 in VN."}, "notes": ["The spectrum is that of independent particles, without local fields or spin–orbit coupling. The free electrons' damping isn't calculated, but taken as 0.1 eV. The transitions between bands are smeared by 0.1 eV, and their lifetimes, which would smooth peaks and dips, are left out.", "A reflectance is a flat surface's at normal incidence, and the colour is that of its mirror reflection in daylight. They and ε are means over polarisations. The film is free-standing and has that mean ε, and the sunlight is AM1.5G. The sphere is far smaller than the wavelength, and a value for a range is a mean over photon energy.", "These are the figures of the magnetic order that is given, and can change much with that order. The plasma energy and colour can be far off if the moments are false.", "The lowest plasmon is taken as the first energy at which ε₁ rises through zero with an ε₂ under 2, or under 5 if that zero is sharp.", "The remaining notes are on the crystal's structure and ground state.", "r²SCAN can give a metal moments that are too large, or that the real one lacks, and can choose the wrong order."], "structure": {"cell": {"a": 2.735, "c": 10.766}, "sites": [["Ni", "1a", 0, 0, 0], ["Ni", "2g", 0, 0, 0.3255], ["Pt", "2h", 0.5, 0.5, 0.164], ["Au", "1d", 0.5, 0.5, 0.5]], "relaxed_in": "r²SCAN", "starting_structure": "a calculated one from the Alexandria database"}, "values": {"unscreened_plasma_energy_of_free_electrons_eV": 6.18, "least_unscreened_plasma_energy_over_polarisations_eV": 5.7, "polarisation_of_plasmon_and_onset": "across c", "lowest_plasmon_eV": null, "interband_onset_eV": null, "reflectance_percent": {"450 nm": 60, "550 nm": 67, "633 nm": 71, "650 nm": 71}, "permittivity_at_633_nm": {"ε1": -15, "ε2": 19}, "interband_ε2": {"0.5 eV": 109, "0.75 eV": 57, "1 eV": 41, "1.25 eV": 35, "1.5 eV": 29, "2 eV": 18, "3 eV": 12, "5 eV": 5.4}, "plasmonic_quality_−ε1/ε2_at_633_nm": 0.78, "colour_CIELAB": {"L*": 85, "a*": 1, "b*": 5, "C*": 5}, "sunlight_absorbed_by_an_opaque_piece_percent": 27, "daylight_through_a_10_nm_film_percent": 23, "width_of_hyperbolic_range_eV": 0.0, "absorption_of_a_small_sphere_in_water_um2_per_um3": {"400 to 700 nm": 16, "700 to 1350 nm": 3.1}, "mean_interband_ε2_from_800_to_2500_nm": 48}, "ground_state": {"method": "r²SCAN", "program": "dft", "energy_above_hull_meV_per_atom": 52, "magnetic_order": "ferromagnetic"}, "notes_on_the_results": {"notes": ["The free electrons' plasma energy is 6.18 eV (6.4 across c and 5.7 along c). The plasmon is given for light polarised across c, where the crystal conducts best. That polarisation's ε₁ first rises through zero at 8.14 eV, but with an ε₂ of 3.5 that is too damped to count as a plasmon. With such a loss a zero counts only if its width is under a fifth of its energy, and this one's width is more than that energy. That polarisation has no plasmon up to 24 eV.", "For light polarised across c, the ε₂ of the transitions between bands is already over 1 at 0.3 eV, the lowest energy that is looked at, so no onset is given.", "At 633 nm, depending on the polarisation, it reflects 72% across c and 68% along c, a contrast of 5 points by the unrounded values.", "The absorption of a small sphere of it in water has no strong, clear peak between 0.5 and 5 eV, but rises to 93 μm² per μm³ by 5 eV. The sphere's plasmon needs ε₁ near −3.5 and a small ε₂.", "From 6.29 eV to 8 eV, the highest that is looked at, ε₁ is negative for one polarisation and positive for another. But to count as hyperbolic it has to be larger in size than ε₂ in both, and no such range is 0.05 eV wide. Within that stretch it comes nearest at 7.12 eV, where ε is −0.71 + 4.2i across c and 0.75 + 4.4i along c."]}, "run_times": {"this_property": ["r²SCAN single point with independent-particle optics (6 atoms, 1,296 k-points, 324-point k-mesh for the optics, 110 bands, k·p interpolation between the k-points, spin-polarised): 1.7 min on 4 vCPUs (AMD EPYC)."]}}